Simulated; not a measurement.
{"formula": "Eu2Si5N8", "space_group": "Pmn2_1", "property": "band gap", "method": {"name": "HSE06, without phonons or spin–orbit coupling", "program": "our DFT code", "known_error": "In our tests on three rock-salt chalcogenides of divalent europium, HSE06's gap was 1 to 1.5 eV narrower than the measured one, and we have no test on its other compounds."}, "notes": ["The least direct gap is taken within one spin.", "With divalent europium this gap depends on the code: VASP's is usually about 0.3 eV narrower than our DFT code's.", "HSE06's band edges were sought on its k-mesh, at points where the ground state's bands lie at or near their edges, and where its own levels pointed to a narrower gap. So a place that symmetry doesn't fix is usually taken from those bands, and is only rough.", "HSE06 with spin–orbit coupling isn't set up here for magnets.", "Coordinates of k are in the reciprocal axes of the conventional cell.", "The remaining notes are on the crystal's structure and ground state.", "r²SCAN can make the volume of a compound of divalent Eu 5% too small.", "r²SCAN puts europium's filled 4f states too high, so the real gap may be much wider than r²SCAN's.", "r²SCAN can choose the wrong magnetic order, or give one to a crystal that really has none."], "caution": "The crystal's structure or ground state is in some doubt; see the notes after the results.", "values": {"band_gap_eV": 2.49, "gap_type": "indirect, but nearly direct", "valence_top_at": "near k = (0, 0.21, 0)", "conduction_bottom_at": "Γ", "least_direct_gap_eV": 2.51, "least_direct_gap_at": "near k = (0, 0.21, 0)", "band_gap_with_spin_orbit_eV": null}, "structure": {"cell": {"a": 5.696, "b": 6.81, "c": 9.323}, "sites": [["Eu", "2a", 0, 0.1123, 0], ["Eu", "2a", 0, 0.1235, 0.362], ["Si", "2a", 0, 0.5797, 0.905], ["Si", "2a", 0, 0.5978, 0.463], ["Si", "2a", 0, 0.9451, 0.6879], ["Si", "4b", 0.2482, 0.6664, 0.1826], ["N", "2a", 0, 0.4143, 0.5925], ["N", "2a", 0, 0.5749, 0.0938], ["N", "2a", 0, 0.8105, 0.8443], ["N", "2a", 0, 0.8274, 0.5257], ["N", "4b", 0.2486, 0.0867, 0.6943], ["N", "4b", 0.2496, 0.556, 0.3545]], "relaxed_in": "r²SCAN", "starting_structure": "a measured one from the Crystallography Open Database"}, "ground_state": {"method": "r²SCAN", "program": "our DFT code", "energy_above_hull_meV_per_atom": 0, "band_gap_eV": 0.61, "magnetic_order": "ferromagnetic", "kind_of_order_is_decided_in_this_method": false}, "notes_on_the_results": {"notes": ["At their nearest, the two edges' k-points lie 0.19 Å⁻¹ apart.", "Both edges belong to the majority spin.", "The remaining notes are on the crystal's structure and ground state.", "The magnetic order is undecided, since the lowest states are too close to rank with confidence."]}, "run_times": {"this_property": ["Our DFT code, HSE06 single point with band energies (30 atoms, 24 k-points, bands at 6 k-points, spin-polarised): 98 s on 16 vCPUs (AMD EPYC)."]}}